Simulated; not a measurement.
{"formula": "Ba5Nb4O15", "space_group": "P-3m1", "property": "Bader charges", "method": {"name": "r²SCAN, with Bader's analysis of the density", "program": "our DFT code", "known_error": "In our tests on over 100 crystals, our DFT code's and VASP's mean charges of an element differed by 0.01 e in the median, and by about 0.3 e at most, in perchlorates, where our DFT code's match a calculation with all the electrons."}, "notes": ["Sites are numbered by element in the order of the structure's list, and are given only where an element's atoms differ by 0.05 e or more.", "A Bader charge is not an oxidation state: in a salt it's usually smaller, and in an alloy it also counts how the atoms share the space.", "Our own script averages the atoms' charges, and gives any maximum of the density on a bond between two like atoms of a non-metal or metalloid to those atoms.", "The remaining notes are on the crystal's structure and ground state.", "In a wide-gap oxide of Ti, V, Nb, Ta, Mo or W, the gap in r²SCAN is typically 0 to 15% below the measured edge of absorption, by our tests."], "values": {"mean_charges_e": {"Ba": 1.61, "Nb": 2.78, "O": -1.28}, "charges_of_unlike_sites_e": {"Nb1": 2.75, "Nb2": 2.82, "O1": -1.34, "O2": -1.22, "O3": -1.3}, "mean_basin_volumes_Å3": {"Ba": 21.8, "Nb": 9.2, "O": 13.3}}, "structure": {"cell": {"a": 5.811, "c": 11.821}, "sites": [["Ba", "1a", 0, 0, 0], ["Ba", "2d", "1/3", "2/3", 0.2083], ["Ba", "2d", "1/3", "2/3", 0.5708], ["Nb", "2c", 0, 0, 0.317], ["Nb", "2d", "1/3", "2/3", 0.8948], ["O", "3e", 0.5, 0, 0], ["O", "6i", 0.1634, 0.8366, 0.3871], ["O", "6i", 0.1696, 0.8304, 0.8082]], "relaxed_in": "r²SCAN", "starting_structure": "a measured one from the Crystallography Open Database"}, "ground_state": {"method": "r²SCAN", "program": "our DFT code", "energy_above_hull_meV_per_atom": 0, "magnetic_order": "none"}, "run_times": {"this_property": ["Our DFT code, r²SCAN single point with Bader charges (24 atoms, 196 k-points): 11 s on 16 vCPUs (AMD EPYC)."]}}